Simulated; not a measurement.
{"formula": "La5NiPb3", "space_group": "P6_3/mcm", "property": "relaxed structure and formation energy", "method": {"name": "r²SCAN", "program": "our DFT code", "known_error": "On alloys and other crystals with few anions or none in our tests, it missed measured formation enthalpies by 0.05 eV per atom and volumes by 1.5% on average. Its competing phases and elements may have used any of our builds. Put on one zero, their energies agreed within 0.13 meV per atom in nine of ten, but about one magnetic run in fifty ended in another state."}, "notes": ["A learned potential took the relaxation's first steps, and DFT finished it. No distortion of lower symmetry was looked for, except any that an order of spins or orbitals brings, so the crystal may be unstable against one.", "The values with spin–orbit coupling rest on a further run, with no atom moved and the spins started along c. All the others leave it out. In our tests on six compounds, our DFT code and VASP differed by 0.01 eV per atom on average in the coupling's effect on the formation energy.", "The hull is built from a list of measured and predicted phases of these elements, in the same method. Most of those were relaxed by a learned potential and then loosely by DFT, which in a few left the potential's cell as it was.", "In our tests the cohesive energies of 22 transition metals missed by 0.4 eV per atom on average, and a compound carries its elements' errors in proportion.", "Without spin–orbit coupling, which lowers free atoms of Tl, Pb, Bi and Po, the cohesive energy is too high.", "The states at the Fermi level are averaged over about 0.1 eV.", "A label such as La1 counts that element's sites, in the structure's order.", "The formation energy is relative to double hcp La, ferromagnetic fcc Ni and fcc Pb.", "Our list of phases has no other structure of this formula, so none was compared."], "caution": "Some of these results are doubtful; see the notes after them.", "structure": {"cell": {"a": 9.609, "c": 7.253}, "sites": [["La", "4d", "1/3", "2/3", 0], ["La", "6g", 0.2369, 0, 0.25], ["Ni", "2b", 0, 0, 0], ["Pb", "6g", 0.5981, 0, 0.25]], "relaxed_in": "r²SCAN", "before_relaxation": {"source": "a calculated one from the Materials Project", "space_group": "P6_3/mcm", "cell": {"a": 9.649, "c": 7.195}, "sites": [["La", "4d", "1/3", "2/3", 0], ["La", "6g", 0.2382, 0, 0.25], ["Ni", "2b", 0, 0, 0], ["Pb", "6g", 0.598, 0, 0.25]]}}, "values": {"formation_energy_eV_per_atom": -0.676, "energy_above_hull_meV_per_atom": 42, "cohesive_energy_eV_per_atom": 4.32, "band_gap_eV": 0.0, "states_at_fermi_level_per_eV_per_atom": 0.78, "unenhanced_sommerfeld_coefficient_mJ_per_K2_per_mol_of_atoms": 1.83, "density_g_per_cm3": 7.87, "volume_Å3_per_atom": 32.22, "magnetic_order": "ferromagnetic", "kind_of_order_is_decided_in_this_method": false, "net_moment_μB_per_formula_unit": 0.75, "formation_energy_with_spin_orbit_eV_per_atom": -0.698, "band_gap_with_spin_orbit_eV": 0.0, "dimensions_of_bonding": 3, "is_polar": false, "nearest_neighbours_Å": {"La–Ni": 2.91, "La–Pb": 3.36}, "neighbours": {"La1": "6 Pb at 3.45 Å and 8 La (2 at 3.63 and 6 at 4.17 Å)", "La2": "2 Ni at 2.91 Å (77° apart), 5 Pb (2 at 3.36, 1 at 3.47 and 2 at 3.96 Å) and 10 La (2 at 3.94, 4 at 4.17 and 4 at 4.28 Å)", "Ni": "6 La at 2.91 Å [octahedron, angles 85 to 95°]", "Pb": "9 La (7 at 3.36 to 3.47 and 2 at 3.96 Å)"}, "shortest_distances_of_other_pairs_Å": {"Ni–Ni": 3.63}, "lowest_mixture_of_other_formulas": [{"formula": "La4Pb3", "space_group": "I-43d", "share_of_atoms": 0.778, "formation_energy_eV_per_atom": -0.848, "structure_is_from": "the Materials Project"}, {"formula": "LaNi", "space_group": "Cmcm", "share_of_atoms": 0.222, "formation_energy_eV_per_atom": -0.264, "structure_is_from": "the Materials Project"}], "energy_above_that_mixture_meV_per_atom": 42}, "notes_on_the_results": {"notes": ["The relaxed crystal is itself among the listed phases, one from the Materials Project, and the Materials Project or the COD lists a sample in its space group.", "The magnetic order is undecided, since the lowest states are too close to rank with confidence. DFT often gives a metal weak moments that the real one lacks, so this one's may not be real.", "Its states at the Fermi level have no value with spin–orbit coupling, since the ground state and the further runs with it and without it don't all have the same net moment, which may or may not be the coupling's doing."]}, "run_times": {"relaxation_and_ground_state": ["The learned potential PET-OMat, first guess at the structure, which DFT may not use (18 atoms): 8 s on 4 vCPUs (AMD EPYC).", "Our DFT code, r²SCAN single point, 3 runs (18 atoms): from 18 s (80 k-points, light settings) to 90 s (36 k-points, spin-polarised) on 4 vCPUs (AMD EPYC), summing to 2.4 min.", "Our DFT code, r²SCAN single point, 10 runs (spin-polarised): from 14 s (18 atoms, 80 k-points, light settings) to 5.7 min (36 atoms, 48 k-points, light settings) on 16 vCPUs (AMD EPYC), summing to 11 min.", "Our DFT code, r²SCAN relaxation (18 atoms, 96 k-points, spin-polarised, 5 steps): 42 s on 16 vCPUs (AMD EPYC).", "Our DFT code, r²SCAN single point with band energies (18 atoms, 175 k-points, bands at 64 k-points, spin-polarised): 60 s on 16 vCPUs (AMD EPYC).", "Our DFT code, r²SCAN single point with density of states (18 atoms, 36 k-points, 288-point k-mesh for the density of states, spin-polarised): 39 s on 16 vCPUs (AMD EPYC).", "Our DFT code, r²SCAN+SOC single point with density of states (18 atoms, 36 k-points, 288-point k-mesh for the density of states): 2.6 min on 16 vCPUs (AMD EPYC).", "Together these used 4.4 vCPU-hours."]}}